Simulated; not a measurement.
{"formula": "KCdB3O6", "space_group": "C2/c", "property": "electric field gradients and quadrupole couplings", "method": {"name": "r²SCAN", "program": "dft", "known_error": "In our tests on 74 crystals, 83 quadrupole couplings of various elements lay typically 10% from the measured ones, and within 25% four times in five, though small ones can be far off."}, "notes": ["The gradients are for atoms at rest. Vzz is the tensor's principal value of largest size. A coupling is the size of eQVzz/h, for the isotope's tabulated quadrupole moment Q (Stone, IAEA, INDC(NDS)-0833, 2021). A site's number counts its element's sites in the structure's order.", "The remaining notes are on the crystal's structure and ground state.", "The gap in r²SCAN is typically 20 to 30% too narrow, by our tests."], "caution": "Some of these results are doubtful; see the notes after them.", "values": {"sites": {"K": {"Vzz_1e21_V_per_m2": 2.18, "asymmetry": 0.32, "isotope": "39K", "quadrupole_coupling_size_MHz": 3.18, "highest_NQR_line_MHz": 1.62}, "Cd": {"Vzz_1e21_V_per_m2": 6.07, "asymmetry": 0.97}, "B1": {"Vzz_1e21_V_per_m2": 2.48, "asymmetry": 0.64, "Vzz_axis": "at 90° to its shortest bond (to O)", "isotope": "11B", "quadrupole_coupling_size_MHz": 2.44, "highest_NQR_line_MHz": 1.3}, "B2": {"Vzz_1e21_V_per_m2": 2.61, "asymmetry": 0.5, "Vzz_axis": "at 89° to its shortest bond (to O)", "isotope": "11B", "quadrupole_coupling_size_MHz": 2.56, "highest_NQR_line_MHz": 1.33}, "B3": {"Vzz_1e21_V_per_m2": 2.66, "asymmetry": 0.49, "Vzz_axis": "along c", "isotope": "11B", "quadrupole_coupling_size_MHz": 2.62, "highest_NQR_line_MHz": 1.36}, "O1": {"Vzz_1e21_V_per_m2": 7.83, "asymmetry": 0.44, "isotope": "17O", "quadrupole_coupling_size_MHz": 4.85, "highest_NQR_line_MHz": 1.4}, "O2": {"Vzz_1e21_V_per_m2": 7.75, "asymmetry": 0.49, "isotope": "17O", "quadrupole_coupling_size_MHz": 4.8, "highest_NQR_line_MHz": 1.38}, "O3": {"Vzz_1e21_V_per_m2": -6.1, "asymmetry": 0.4, "isotope": "17O", "quadrupole_coupling_size_MHz": 3.78, "highest_NQR_line_MHz": 1.1}, "O4": {"Vzz_1e21_V_per_m2": -5.31, "asymmetry": 0.8, "isotope": "17O", "quadrupole_coupling_size_MHz": 3.29, "highest_NQR_line_MHz": 0.898}, "O5": {"Vzz_1e21_V_per_m2": -7.66, "asymmetry": 0.19, "isotope": "17O", "quadrupole_coupling_size_MHz": 4.74, "highest_NQR_line_MHz": 1.41}, "O6": {"Vzz_1e21_V_per_m2": 7.74, "asymmetry": 0.53, "isotope": "17O", "quadrupole_coupling_size_MHz": 4.79, "highest_NQR_line_MHz": 1.37}}}, "structure": {"cell": {"a": 7.203, "b": 13.276, "c": 12.466, "beta": 106.78}, "sites": [["K", "8f", 0.0767, 0.2427, 0.1314], ["Cd", "8f", 0.0523, 0.426, 0.6226], ["B", "8f", 0.1233, 0.1928, 0.6262], ["B", "8f", 0.1562, 0.0789, 0.9118], ["B", "8f", 0.1717, 0.0113, 0.6561], ["O", "8f", 0.0294, 0.0018, 0.3799], ["O", "8f", 0.0774, 0.1752, 0.9119], ["O", "8f", 0.1521, 0.4333, 0.0615], ["O", "8f", 0.1999, 0.2833, 0.6277], ["O", "8f", 0.2105, 0.432, 0.8166], ["O", "8f", 0.2431, 0.1094, 0.6631]], "relaxed_in": "r²SCAN", "starting_structure": "a measured one from the Crystallography Open Database"}, "ground_state": {"method": "r²SCAN", "program": "dft", "energy_above_hull_meV_per_atom": 15, "magnetic_order": "none"}, "notes_on_the_results": {"notes": ["By Löwdin's projections, B1's p orbital along the axis of Vzz holds 0.56 electrons, and the two across it 0.62 each on average; B2's p orbital along the axis of Vzz holds 0.54 electrons, and the two across it 0.62 each on average; B3's p orbital along the axis of Vzz holds 0.53 electrons, and the two across it 0.62 each on average. These counts move charge from anions to cations, so they compare only between sites with like neighbours, and to about 0.03 electron. In our tests an imbalance of under 0.2 electron followed the gradient poorly.", "Where the asymmetry is near 1, Vzz's sign and axis say little."]}, "run_times": {"this_property": ["r²SCAN single point with electric field gradients (44 atoms, 75 k-points): 18 s on 16 vCPUs (AMD EPYC).", "r²SCAN single point (44 atoms, 75 k-points): 29 s on 16 vCPUs (AMD EPYC).", "Together these used 13 vCPU-minutes."]}}